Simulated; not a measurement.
{"formula": "La4FeGa", "space_group": "P-1", "property": "altermagnetism and spin splitting", "method": {"name": "r²SCAN", "program": "dft", "known_error": "Its classing of a given order agreed with a second analysis for all 137 antiferromagnets in our tests, so it is as sure as the calculated order and structure."}, "notes": ["These values belong to the calculated collinear order, which may well not be the real one, and another order would have others.", "The remaining notes are on the crystal's structure and ground state.", "r²SCAN puts the magnetic metals Cr, Fe and Co too low in energy beside many of their compounds, so one that has been made can seem unstable, most of all where that element is among its competing phases.", "r²SCAN can give a metal moments that are too large, or that the real one lacks, and can choose the wrong order."], "caution": "The crystal's structure or ground state is in some doubt; see the notes after the results.", "structure": {"cell": {"a": 6.274, "b": 7.999, "c": 8.162, "alpha": 112.33, "beta": 99.89, "gamma": 102.16}, "sites": [["La", "2i", 0.0216, 0.4239, 0.2517], ["La", "2i", 0.1274, 0.8899, 0.2431], ["La", "2i", 0.3934, 0.2951, 0.6241], ["La", "2i", 0.413, 0.1857, 0.0583], ["Fe", "2i", 0.3016, 0.4994, 0.997], ["Ga", "2i", 0.2533, 0.8701, 0.6184]], "relaxed_in": "r²SCAN", "starting_structure": "a calculated one from the Alexandria database"}, "values": {"is_altermagnet": false, "largest_spin_moment_within_a_sphere_μB": 2.56}, "ground_state": {"method": "r²SCAN", "program": "dft", "energy_above_hull_meV_per_atom": 111, "magnetic_order": "antiferromagnetic", "kind_of_order_is_decided_in_this_method": false}, "notes_on_the_results": {"notes": ["In the calculated order, spins are parallel out to 8.11 Å, and opposed in all of the Fe–Fe pairs at 8.16 Å and in all at 8.35 Å. The real crystal's pattern can be another.", "It isn't an altermagnet, since a translation takes one spin's atoms to the other's, which makes the two spins' bands the same at every k-point. None of the orders that were searched is one.", "The remaining notes are on the crystal's structure and ground state.", "The crystal's relaxation began in space group C2/c with 12 atoms in the primitive cell, and didn't keep that symmetry.", "The magnetic order is undecided, since the lowest states are too close to rank with confidence."]}}